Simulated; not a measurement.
{"material": "Cu(111) on HfSiO₄(101) (zircon structure)", "family": "metal films on oxides and halides", "design": {"metal": "Cu(111)", "substrate": "HfSiO4(101)"}, "interface": "Cu(111) on HfSiO₄(101) (zircon structure)", "metal_structure": "fcc", "model": "A clean film on a clean face, at 0 K. It is strained to a common cell with at least six of its atoms to a layer, and never to a smaller one or a multiple of that, even where the two lattices match, so it usually meets the face at many different sites. The work of adhesion is the work to part them, or twice the metal's surface energy if that is less. The contact angle follows from it by the Young–Dupré equation.", "method": "r²SCAN+rVV10 with PAW at 450 eV, in the DFT code. The learned potential PET-MAD searched for the face's reconstruction and the film's placing, and DFT relaxed the lowest that it found, with the ceramic's lower half held and the film's outer layers rigid. There is no dipole correction. Each material's crystal and surface energy, and an insulator's band edges, were calculated once beforehand, and aren't among this design's timed runs.", "check_against_measurements": {"summary": "The work of adhesion was compared with published wetting, mostly read at second hand (Harding 1970, Ogino 1973, Li 1992, Gladkikh 2015, and others). Nearly all is of liquid drops, whose works were divided by 0.78, the median ratio of the liquids' measured tensions to the calculated surface energies. On 46 pairs, changes were 0.73 J/m² off, against 0.84 for predicting none, but changes of substrate alone were no better than predicting none, and Fe, Co and Ni on silica came out about 1 J/m² too low. So the least change is supported only for a change of metal. A single contact angle, fitted to all pairs, does better, at 0.60. Pairs that reacted in the laboratory were left out, though some are allowed here, such as Ti on MgO. The angle was not scored, and the height and the barrier are unchecked. Three pairs that were found later, on Y₂O₃ and BaTiO₃, were missed by 0.4 to 0.6 J/m², and leave those figures nearly as they are. Only 16 of the listed crystals were compared, so the rest are unchecked, as are films of Sb, Bi and compounds.", "properties": {"work of adhesion": {"bar": "missed, with an error in a change of 0.73 J/m² where at most 0.45 was allowed, and 73% of signs right where 80% were needed", "least_change_taken_as_resolved": "0.8 J/m²"}}, "failed": {"a work of adhesion's change between two substrates": "an error in a change of 0.68 J/m², against a bar of 0.45 and 0.60 for predicting no change"}}, "work_of_adhesion_J_per_m2": 1.11, "work_to_part_J_per_m2": 1.11, "work_to_part_before_sides_relax_J_per_m2": 1.34, "work_to_part_by_PET_MAD_J_per_m2": 0.82, "given_back_as_sides_relax_J_per_m2": {"film": 0.11, "ceramic": 0.12}, "contact_angle_degrees": 114, "metal_surface_energy_J_per_m2": 1.85, "ceramic_surface_energy_mean_of_both_faces_J_per_m2": 2.01, "first_layer_above_highest_ceramic_atom_angstrom": 2.29, "first_layer_to_nearest_ceramic_atom": {"Cu–Hf": {"least_angstrom": 2.6, "mean_angstrom": 3.17, "film_atoms": 16, "film_atoms_near_the_least": 5, "near_means_within_angstrom": 0.35}, "Cu–O": {"least_angstrom": 2.16, "mean_angstrom": 2.78, "film_atoms": 16, "film_atoms_near_the_least": 4, "near_means_within_angstrom": 0.35}, "Cu–Si": {"least_angstrom": 3.13, "mean_angstrom": 3.78, "film_atoms": 16, "film_atoms_near_the_least": 5, "near_means_within_angstrom": 0.35}}, "in_the_top_angstrom_of_a_cell_of_the_bare_face": "4 O, 1 Hf and 1 Si", "area_angstrom2": 87.4, "film_principal_strains": [0.017, -0.022], "angle_as_laid_between_film_shortest_in_plane_bond_and_face_shortest_repeat_degrees": 7.5, "k_mesh": [3, 3, 1], "electron_barrier_with_HSE06_edges_eV": 3.78, "ceramic_HSE06_gap_on_its_mesh_eV": 7.3, "barrier_range_over_the_middle_atoms_eV": 0.77, "barrier_definition": "The bulk's HSE06 conduction edge, lined up on the electrostatic potential at the slab's middle atoms, less the slab's r²SCAN+rVV10 Fermi level. The range is the span of those atoms' line-ups. That span is between single sites of a thin, relaxed slab, and isn't the mean's error. In 173 test designs the innermost atoms alone moved the mean by at most about 0.25 eV.", "bulk_HSE06_and_r2SCAN_edges_seconds_on_16_CPUs": 36, "structure_relaxed_by_PET_MAD": {"cell_angstrom": [[-7.13, 5.278, 0.0], [-2.295, -10.556, 0.0], [0.0, 0.0, 26.741]], "elements": ["Hf", "Hf", "Hf", "O", "O", "O", "O", "O", "O", "O", "O", "O", "O", "O", "O", "Si", "Si", "Si", "Si", "Si", "Si", "O", "O", "O", "O", "O", "O", "O", "O", "O", "O", "O", "O", "Hf", "Hf", "Hf", "Hf", "Hf", "Hf", "O", "O", "O", "O", "O", "O", "O", "O", "O", "O", "O", "O", "Si", "Si", "Si", "Si", "Si", "Si", "O", "O", "O", "O", "O", "O", "O", "O", "O", "O", "O", "O", "Hf", "Hf", "Hf", "Cu", "Cu", "Cu", "Cu", "Cu", "Cu", "Cu", "Cu", "Cu", "Cu", "Cu", "Cu", "Cu", "Cu", "Cu", "Cu", "Cu", "Cu", "Cu", "Cu", "Cu", "Cu", "Cu", "Cu", "Cu", "Cu", "Cu", "Cu", "Cu", "Cu", "Cu", "Cu", "Cu", "Cu", "Cu", "Cu", "Cu", "Cu", "Cu", "Cu", "Cu", "Cu", "Cu", "Cu", "Cu", "Cu", "Cu", "Cu", "Cu", "Cu", "Cu", "Cu", "Cu", "Cu", "Cu", "Cu", "Cu", "Cu", "Cu", "Cu", "Cu", "Cu", "Cu", "Cu"], "positions_angstrom": [[-3.12, -3.817, 5.626], [-4.731, 1.461, 5.626], [-8.638, -3.817, 5.626], [-2.135, -2.081, 5.501], [-6.042, -7.359, 5.501], [-7.653, -2.081, 5.501], [-0.586, 0.012, 5.5], [-4.492, -5.266, 5.5], [-6.104, 0.012, 5.5], [-6.354, 2.662, 5.895], [-3.131, -7.894, 5.895], [-4.743, -2.616, 5.895], [-1.564, -4.969, 6.289], [-3.176, 0.309, 6.289], [-7.083, -4.969, 6.289], [-1.834, -0.684, 6.246], [-5.741, -5.962, 6.246], [-7.352, -0.684, 6.246], [-4.687, -2.658, 7.476], [-6.298, 2.62, 7.476], [-3.076, -7.935, 7.476], [-3.351, -3.647, 7.64], [-4.963, 1.631, 7.64], [-8.87, -3.647, 7.64], [-1.716, -0.771, 7.919], [-5.623, -6.049, 7.919], [-7.235, -0.771, 7.919], [-7.567, 2.039, 8.279], [-4.344, -8.517, 8.279], [-5.956, -3.239, 8.279], [-4.501, -1.275, 8.279], [-6.113, 4.003, 8.279], [-2.89, -6.553, 8.279], [-1.843, -4.763, 8.593], [-3.455, 0.515, 8.593], [-7.362, -4.763, 8.593], [-0.757, -1.481, 9.638], [-4.668, -6.756, 9.636], [-6.28, -1.479, 9.637], [-3.598, -4.99, 10.023], [-5.209, 0.29, 10.025], [-9.108, -4.988, 10.03], [-2.136, -3.029, 10.03], [-3.75, 2.257, 10.025], [-7.655, -3.02, 10.024], [-2.46, -0.225, 10.322], [-6.38, -5.476, 10.352], [-8.007, -0.219, 10.353], [-6.376, 2.679, 10.659], [-3.145, -7.878, 10.651], [-4.759, -2.603, 10.65], [-3.438, -3.587, 10.813], [-5.054, 1.7, 10.804], [-8.95, -3.58, 10.814], [-2.341, -0.311, 11.965], [-6.253, -5.555, 11.997], [-7.892, -0.317, 11.998], [-1.022, -1.288, 11.98], [-4.944, -6.542, 11.982], [-6.566, -1.28, 11.982], [-3.379, -3.637, 12.415], [-4.995, 1.657, 12.405], [-8.885, -3.62, 12.417], [-3.613, -0.93, 12.729], [-7.512, -6.196, 12.793], [-2.02, -6.24, 12.794], [-7.646, 1.076, 12.792], [-2.119, 1.088, 12.723], [-6.002, -4.163, 12.79], [-6.629, 2.864, 12.746], [-3.452, -7.708, 12.715], [-5.015, -2.365, 12.716], [-15.538, 1.757, 14.867], [-11.871, -0.922, 15.116], [-10.862, -3.18, 15.268], [-9.813, -5.52, 15.146], [-14.47, -0.616, 14.891], [-13.383, -2.876, 15.071], [-12.327, -5.174, 14.98], [-11.26, -7.475, 15.145], [-10.182, -9.732, 14.893], [-15.903, -2.526, 15.347], [-14.833, -4.834, 15.073], [-13.807, -7.156, 15.268], [-10.468, 1.152, 14.878], [-9.356, -1.169, 14.945], [-13.965, 3.704, 15.116], [-12.992, 1.372, 14.944], [-15.413, 3.213, 17.058], [-11.825, 0.605, 17.059], [-10.76, -1.691, 17.174], [-9.685, -4.048, 17.162], [-14.347, 0.904, 16.983], [-13.313, -1.375, 17.081], [-12.251, -3.713, 17.154], [-11.213, -5.999, 17.125], [-10.162, -8.352, 17.195], [-15.787, -1.04, 17.196], [-14.719, -3.404, 17.191], [-13.703, -5.674, 17.156], [-12.632, -8.03, 17.162], [-9.305, 0.259, 16.987], [-16.248, -5.342, 17.082], [-12.906, 2.865, 17.173], [-8.159, -0.602, 19.186], [-11.724, 2.037, 19.186], [-10.674, -0.272, 19.186], [-9.624, -2.581, 19.186], [-14.239, 2.367, 19.186], [-13.189, 0.058, 19.186], [-12.139, -2.251, 19.186], [-11.089, -4.56, 19.186], [-10.039, -6.869, 19.186], [-15.704, 0.388, 19.186], [-14.654, -1.921, 19.186], [-13.604, -4.23, 19.186], [-12.554, -6.539, 19.186], [-11.504, -8.848, 19.186], [-16.119, -3.9, 19.186], [-15.069, -6.21, 19.186], [-15.565, 1.817, 21.242], [-12.0, -0.822, 21.242], [-10.95, -3.131, 21.242], [-9.9, -5.44, 21.242], [-14.515, -0.492, 21.242], [-13.466, -2.801, 21.242], [-12.416, -5.11, 21.242], [-11.366, -7.419, 21.242], [-10.316, -9.728, 21.242], [-15.98, -2.471, 21.242], [-14.931, -4.78, 21.242], [-13.881, -7.089, 21.242], [-10.535, 1.158, 21.242], [-9.485, -1.152, 21.242], [-14.1, 3.796, 21.242], [-13.05, 1.487, 21.242]]}, "structure_relaxed_by_DFT": {"cell_angstrom": [[-7.13, 5.278, 0.0], [-2.295, -10.556, 0.0], [0.0, 0.0, 26.741]], "elements": ["Hf", "Hf", "Hf", "O", "O", "O", "O", "O", "O", "O", "O", "O", "O", "O", "O", "Si", "Si", "Si", "Si", "Si", "Si", "O", "O", "O", "O", "O", "O", "O", "O", "O", "O", "O", "O", "Hf", "Hf", "Hf", "Hf", "Hf", "Hf", "O", "O", "O", "O", "O", "O", "O", "O", "O", "O", "O", "O", "Si", "Si", "Si", "Si", "Si", "Si", "O", "O", "O", "O", "O", "O", "O", "O", "O", "O", "O", "O", "Hf", "Hf", "Hf", "Cu", "Cu", "Cu", "Cu", "Cu", "Cu", "Cu", "Cu", "Cu", "Cu", "Cu", "Cu", "Cu", "Cu", "Cu", "Cu", "Cu", "Cu", "Cu", "Cu", "Cu", "Cu", "Cu", "Cu", "Cu", "Cu", "Cu", "Cu", "Cu", "Cu", "Cu", "Cu", "Cu", "Cu", "Cu", "Cu", "Cu", "Cu", "Cu", "Cu", "Cu", "Cu", "Cu", "Cu", "Cu", "Cu", "Cu", "Cu", "Cu", "Cu", "Cu", "Cu", "Cu", "Cu", "Cu", "Cu", "Cu", "Cu", "Cu", "Cu", "Cu", "Cu", "Cu", "Cu"], "positions_angstrom": [[-3.12, -3.817, 5.626], [-4.731, 1.461, 5.626], [-8.638, -3.817, 5.626], [-2.135, -2.081, 5.501], [-6.042, -7.359, 5.501], [-7.653, -2.081, 5.501], [-0.586, 0.012, 5.5], [-4.492, -5.266, 5.5], [-6.104, 0.012, 5.5], [-6.354, 2.662, 5.895], [-3.131, -7.894, 5.895], [-4.743, -2.616, 5.895], [-1.564, -4.969, 6.289], [-3.176, 0.309, 6.289], [-7.083, -4.969, 6.289], [-1.834, -0.684, 6.246], [-5.741, -5.962, 6.246], [-7.352, -0.684, 6.246], [-4.687, -2.658, 7.476], [-6.298, 2.62, 7.476], [-3.076, -7.935, 7.476], [-3.351, -3.647, 7.64], [-4.963, 1.631, 7.64], [-8.87, -3.647, 7.64], [-1.716, -0.771, 7.919], [-5.623, -6.049, 7.919], [-7.235, -0.771, 7.919], [-7.567, 2.039, 8.279], [-4.344, -8.517, 8.279], [-5.956, -3.239, 8.279], [-4.501, -1.275, 8.279], [-6.113, 4.003, 8.279], [-2.89, -6.553, 8.279], [-1.843, -4.763, 8.593], [-3.455, 0.515, 8.593], [-7.362, -4.763, 8.593], [-0.753, -1.485, 9.645], [-4.663, -6.759, 9.649], [-6.276, -1.483, 9.649], [-3.601, -4.986, 10.004], [-5.209, 0.292, 10.011], [-9.112, -4.982, 10.008], [-2.145, -3.025, 10.008], [-3.754, 2.257, 10.011], [-7.662, -3.017, 10.004], [-2.46, -0.222, 10.3], [-6.387, -5.472, 10.347], [-8.01, -0.21, 10.348], [-6.377, 2.678, 10.644], [-3.147, -7.871, 10.63], [-4.77, -2.608, 10.63], [-3.446, -3.583, 10.796], [-5.057, 1.7, 10.795], [-8.958, -3.575, 10.796], [-2.337, -0.312, 11.944], [-6.249, -5.557, 11.995], [-7.889, -0.318, 11.996], [-1.015, -1.291, 11.948], [-4.936, -6.545, 11.963], [-6.56, -1.285, 11.963], [-3.382, -3.635, 12.395], [-5.001, 1.659, 12.394], [-8.89, -3.621, 12.396], [-3.613, -0.939, 12.683], [-7.505, -6.206, 12.786], [-2.016, -6.249, 12.778], [-7.636, 1.073, 12.787], [-2.11, 1.092, 12.682], [-5.991, -4.163, 12.777], [-6.624, 2.86, 12.748], [-3.442, -7.717, 12.72], [-5.002, -2.372, 12.72], [-15.536, 1.761, 14.942], [-11.881, -0.918, 15.119], [-10.87, -3.179, 15.268], [-9.825, -5.512, 15.137], [-14.478, -0.608, 14.912], [-13.391, -2.874, 15.088], [-12.341, -5.166, 15.034], [-11.274, -7.47, 15.136], [-10.194, -9.728, 14.912], [-15.91, -2.523, 15.344], [-14.839, -4.83, 15.089], [-13.812, -7.152, 15.269], [-10.472, 1.146, 14.948], [-9.366, -1.167, 14.96], [-13.973, 3.711, 15.12], [-13.0, 1.378, 14.959], [-15.411, 3.218, 17.081], [-11.83, 0.601, 17.081], [-10.761, -1.691, 17.173], [-9.696, -4.046, 17.163], [-14.347, 0.902, 17.014], [-13.314, -1.376, 17.092], [-12.252, -3.709, 17.163], [-11.212, -6.001, 17.131], [-10.165, -8.348, 17.191], [-15.791, -1.038, 17.191], [-14.726, -3.4, 17.187], [-13.708, -5.675, 17.163], [-12.638, -8.022, 17.163], [-9.304, 0.259, 17.017], [-16.249, -5.341, 17.093], [-12.907, 2.865, 17.174], [-8.165, -0.597, 19.183], [-11.73, 2.042, 19.183], [-10.68, -0.267, 19.183], [-9.63, -2.576, 19.183], [-14.245, 2.372, 19.183], [-13.195, 0.063, 19.183], [-12.145, -2.246, 19.183], [-11.095, -4.556, 19.183], [-10.045, -6.864, 19.183], [-15.71, 0.392, 19.183], [-14.66, -1.916, 19.183], [-13.61, -4.226, 19.183], [-12.56, -6.535, 19.183], [-11.51, -8.844, 19.183], [-16.125, -3.896, 19.183], [-15.075, -6.205, 19.183], [-15.572, 1.822, 21.239], [-12.007, -0.817, 21.239], [-10.957, -3.126, 21.239], [-9.907, -5.435, 21.239], [-14.522, -0.487, 21.239], [-13.472, -2.796, 21.239], [-12.422, -5.105, 21.239], [-11.372, -7.414, 21.239], [-10.322, -9.723, 21.239], [-15.987, -2.466, 21.239], [-14.937, -4.775, 21.239], [-13.887, -7.084, 21.239], [-10.542, 1.162, 21.239], [-9.492, -1.147, 21.239], [-14.106, 3.801, 21.239], [-13.057, 1.492, 21.239]]}, "run_times": ["search of a film's placings with PET-MAD (136 atoms): 80 s on 16 vCPUs (Intel Xeon).", "r²SCAN+rVV10 relaxation of a slab, 5 runs (64 to 136 atoms): 35 to 479 s each on 16 vCPUs (AMD EPYC).", "r²SCAN+rVV10 levels of a slab (136 atoms): 127 s on 16 vCPUs (AMD EPYC)."]}